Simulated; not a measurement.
{"film": "amorphous In–Sn–Zn oxide (In:Sn:Zn = 3:1:2)", "defect": "one H in an oxygen vacancy", "series": "Single H atoms in oxygen vacancies in amorphous In–Sn–Zn oxide (In:Sn:Zn = 3:1:2), from site to site", "method": "Plane-wave PAW DFT in our DFT code, at the one k-point (¼, ¼, ¼) and at the film's own fixed lattice. r²SCAN found the structures, with the middle of a smooth cutoff at 330 eV in the searches and then at 540 eV. HSE06, DD-PBE0 and HISS are single points at those structures, at 510 eV. DD-PBE0 has 1/ε∞ = 0.251 of exact exchange, by the film's calculated ε∞, and HISS is a double range-separated hybrid. An even number of electrons was relaxed without spin, and then tested for a lower magnetic state in r²SCAN, but in the hybrids only at saddles with a narrow gap. \"HSE06, relaxed\" is no single point, but has each structure converged again in HSE06. At each charge DFT relaxed starting structures about the site, and for a full shell that stayed there a learned potential proposed more. The lowest form at the site was taken, which needn't be the lowest in the cell. Where hops were searched, it then settled, step by step, into any lower minimum that it reaches with its electrons kept, either over less than 0.2 eV or, if that minimum is no hop away, by a way no higher than its lowest hop. Values are for the settled form unless they say otherwise. Only forms with the H on metal were searched, and a hydroxyl beside trapped electrons may lie lower, as one did by 1.1 eV in r²SCAN in a cell of amorphous SnO₂. Further electrons count as the defect's if a metal within 4.2 Å of the H has a good share of them, so their trap may be a new bond beside it. Some starts at −1 moved metals, an O or the H by 1 to 3 Å to make room for one, and how fast such a form arises is unknown. The learned potential followed up only the first round of those starts, and only where that gave a new or lower form. A formation energy has the Fermi level at the conduction edge, counts O from ½O₂ and H from ½H₂ at rest, and has Kumagai and Oba's correction for a charge's images. A level (q/q′) is the Fermi level at which those charges tie. Levels are counted from the same method's conduction edge in the perfect cell, with its atoms at rest, so a negative one is in the gap and a positive one in the band. That edge is at Γ, from a 2×2×2 mesh. Electrons that spread over more than a quarter of the atoms are the band's, and give no value. Atoms' shares and charges, lengths and harmonic wavenumbers are r²SCAN's. A free energy adds the ideal gas and three modes for each atom that comes or goes, and no other change in the film's vibrations or edges. To see whether the glass itself had relaxed, each full shell's form was undone, with any missing O put back in the best of up to 25 holes. A form one hop away wasn't, and may include such a gain. It's the end of one of the lowest few hops, and others may end lower. A metal counts as bonded to O and to H within 2.65 and 2.45 Å for In, 2.6 and 2.35 Å for Sn and 2.5 and 2.25 Å for Zn. A bond to O is broken or made if it passes that by 0.15 Å on both sides. Coordinates are in Å from the O, the vacant site, the H or the middle of two H.", "film's_making": "The film is modelled by 6 cubic and periodic cells of 145 atoms, with no surface and no hydrogen of their own. They're fully oxidised (In at +3, Sn at +4, Zn at +2), so no cation dopes them, and they have no carriers. A learned potential cooled each from a melt, at 30 K/ps from 1,900 to 700 K, at no pressure. Its cations began mixed at random, and cells so small can't show whether they would separate. r²SCAN relaxed the cells to zero pressure, though a cube keeps a shear stress, mostly of 1 to 2 GPa, and aged them: it put a vacancy (neutral, and +2) or a proton at each O, or a hydride beside each metal atom, relaxed, undid that and relaxed again, and kept forms that were over 0.04 eV lower with no O–O or metal–metal bond. A wider search can still find lower ones. A sputtered or ALD film isn't made so, and its structure may differ.", "known_errors": "A random sample of defects was repeated, across some tens of amorphous oxides of In or Sn with various other cations. At the same structures, 34 r²SCAN levels differed in VASP by 0.03 eV, and 70 formation energies by 0.05 (root mean squares; 2 and 4% of the gap). From each method's conduction edge, 136 levels lay on average 0.53 eV higher in r²SCAN than in the RPA with G₀W₀'s edge, and 0.38 higher in HSE06 (20 and 14% of G₀W₀'s gap). DD-PBE0's and HISS's differed from the RPA's by 2 and 4% of it (root mean squares), though their gaps are 19 and 23% wider. None of those was a one-electron level, or that of a hydroxyl's own search. The following tests are of the same methods in amorphous In–Ga–Zn oxides, and not in this film. At 34 sites r²SCAN's search was repeated with twice the effort and another seed. Of their 60 forms, 49 kept their energy within 0.05 eV. Seven came out lower, by up to 0.4 eV (about 30% of r²SCAN's gap), and four higher, by up to 0.75. Forms in five compositions were relaxed again in cells eight times as large, in r²SCAN at the lower cutoff and with no new search. Some bare vacancies then gave their electrons to the band, and fell by 0.4 to 1.5 eV (30% of r²SCAN's gap or more), so the small cell can hold forms that a film wouldn't. They were all three neutral ones whose filled level lay within 0.3 eV of the conduction edge, three of 13 from there to 0.7, and seven of nine at +1 within 0.6, but none of 13 deeper forms. With electrons kept at the defect, 39 levels moved by 0.05 eV (root mean square; 4% of that gap), and 81 formation energies by 0.06, but 20 others, in which more than five atoms move over 0.5 Å, by 0.18 (15%). Those tests were made before starts that rearrange the film were added at −1. With about twice the starts, that form's energy then stayed within 0.05 eV at 11 of 16 sites, fell at two, by up to 0.7 eV (about half of r²SCAN's gap), and rose at three, by up to 0.5. In cells eight times as large, 20 forms with two electrons trapped beside one H were relaxed again too. Five of the nine whose filled level lay over r²SCAN's conduction edge or within 0.3 eV of it gave them to the band, but none of 11 deeper ones. With their electrons kept, their levels moved by 0.05 eV (root mean square; 3% of r²SCAN's gap).", "lab_check": "Nothing that this method gives for defects in this film has been checked against measurements. Against six measured amorphous oxides with Sn or Mg, HSE06's gaps were on average 31% too narrow, and HISS's and DD-PBE0's 12 and 15% off (root mean squares). What follows is of the same method in oxides of In, Ga and Zn alone. We found no measured thermodynamic level or formation energy of this defect in an amorphous film, so those and their trends with composition are unchecked. In crystalline ZnO, r²SCAN makes H on an O site a shallow donor, as is observed. Five of hydrogen's harmonic wavenumbers in crystalline ZnO and In₂O₃ were 5.3% from measured ones in r²SCAN (root mean square, with the stretches' anharmonicity taken out), which just misses our bar of 5%. This defect's two were 8% low and 5% high. HSE06's gap of amorphous InGaZnO₄ is 21% under measured ones, and DD-PBE0's and HISS's are 8 to 9% over.", "cell": {"atoms": "In30 Sn10 Zn20 O85", "side_Å": 12.26, "film's_density_g/cm³": 6.55}, "site": "cell 1, site 123 (In3), an O that was chosen at random, apart from its cell's others", "that_O_in_the_perfect_film": {"its_metals_(and_how_many_O_each_has)": "In at 2.02 Å (5 O), In at 2.04 Å (4 O), In at 2.05 Å (5 O)", "Bader_charge_e": -1.26, "electron's_potential_energy_over_the_mean_at_O_eV": -0.04, "atoms_within_3.5_Å_xyz": "O 0.00 0.00 0.00; In 0.09 -0.24 2.00; In 1.69 -0.44 -1.06; In -1.12 1.67 -0.43; O -0.90 -2.10 1.65; O -0.47 1.11 -2.55; O -2.18 -1.22 -1.42; O 0.66 2.81 -0.69; O 1.23 1.64 2.28; O 2.93 -1.23 0.35; O 1.05 -1.58 -2.63; Sn -1.88 -2.69 -0.03; O -1.46 2.56 1.47; O -2.63 0.10 2.02; In -0.90 -0.94 -3.21; O 2.32 0.86 -2.47"}, "cell's_gap_eV": {"r²SCAN": 1.01, "HSE06": 2.08, "DD-PBE0": 2.78, "HISS": 2.98, "HSE06, relaxed": 2.16}, "calculated_static_permittivity_in_the_correction": 14.7, "charges": [{"charge": "+1", "starting_structures": "28", "hydrogen_is": "H on metal", "hydrogen": [{"nearest_O_Å": 2.658, "its_metals": "In at 1.83 Å (4 O), In at 1.84 Å (5 O)", "Bader_charge_e": -0.41}], "from_the_chosen_site_Å": 0.2, "film's_change": {"furthest_move": "In by 0.93 Å", "move_over_0.5_Å": "2 In, 1 O and 1 Zn", "bonds_broken": "1 In–O", "bonds_made": "2 In–O"}, "atoms_within_3.5_Å_xyz": "H 0.00 0.00 0.00; In -0.98 1.48 -0.46; In 0.69 -0.44 1.64; O -0.68 -2.09 1.49; O -1.95 -1.23 -1.44; O 0.84 2.57 -0.75; O -0.37 1.02 -2.60; O 2.53 -1.31 0.40; O 1.56 1.47 2.10; O -1.32 2.47 1.39; In 2.54 -0.94 -1.62; O -2.55 0.03 1.87; Sn -1.70 -2.79 -0.12; O 1.07 -1.78 -2.65", "H's_wavenumbers_cm⁻¹": [1680, 954, 577], "formation_energy_eV": {"r²SCAN": 2.62, "HSE06": 2.64, "DD-PBE0": 2.96, "HISS": 3.29, "HSE06, relaxed": 2.66}, "of_which_the_images'_correction_in_r²SCAN_eV": 0.08, "a_lower_form_one_hop_away": {"hop": "from H on metal to a hydroxyl", "barrier_in_r²SCAN_eV": 0.6, "formation_energy_eV": {"r²SCAN": 1.37, "HSE06": 1.31, "DD-PBE0": 1.63, "HISS": 2.08}}, "to_add_for_a_free_energy_eV": {"for its O, against 0.2 bar of O₂": {"100 °C": -0.4}, "for its H, against 0.05 bar of H₂": {"100 °C": 0.31}, "note": "Those two gases can't be in equilibrium together. In H₂, water sets a far lower potential for O, which wasn't calculated."}}, {"charge": "0", "starting_structures": "5, of which 3 gave electrons to the conduction band", "hydrogen_is": "H on metal", "hydrogen": [{"nearest_O_Å": 2.47, "its_metals": "Zn at 1.61 Å (3 O), In at 2.04 Å (4 O)", "Bader_charge_e": -0.41}], "trapped_electrons": {"of_the_highest_filled_level": "In with 4 O has 18% (and gains 0.35 e), In with 4 O has 17% (and gains 0.30 e)", "closest_of_those_metals": "In–In at 2.98 Å, against 3.32 in the perfect film"}, "from_the_chosen_site_Å": 2.42, "film's_change": {"furthest_move": "In by 0.85 Å", "move_over_0.5_Å": "1 In, 1 O and 1 Zn", "bonds_broken": "1 Zn–O", "bonds_made": "1 In–O"}, "trapped_electrons'_Kohn–Sham_level_eV": {"r²SCAN": -0.25, "HSE06": -0.84, "DD-PBE0": -1.51, "HISS": -1.46, "HSE06, relaxed": -0.85}, "formation_energy_eV": {"r²SCAN": 4.39, "HSE06": 4.32, "DD-PBE0": 4.33, "HISS": 4.68, "HSE06, relaxed": 4.32}}, {"charge": "−1", "starting_structures": "73, of which 52 gave electrons to the conduction band and 1 trapped their charge elsewhere in the film", "hydrogen_is": "H on metal", "hydrogen": [{"nearest_O_Å": 2.495, "its_metals": "Zn at 1.59 Å (3 O), In at 2.04 Å (4 O)", "Bader_charge_e": -0.42}], "trapped_electrons": {"of_the_highest_filled_level": "In with 4 O has 18% (and gains 0.53 e), In with 4 O has 17% (and gains 0.54 e)", "closest_of_those_metals": "In–In at 2.77 Å, against 3.32 in the perfect film"}, "from_the_chosen_site_Å": 2.48, "film's_change": {"furthest_move": "In by 0.82 Å", "move_over_0.5_Å": "1 In and 1 O", "bonds_broken": "1 Zn–O", "bonds_made": "1 In–O"}, "atoms_within_3.5_Å_xyz": "H 0.00 0.00 0.00; Zn 0.92 -1.24 0.40; In 0.97 1.19 -1.34; O 1.83 1.64 0.46; O -1.68 -1.86 -0.73; O -2.17 -0.01 1.54; O -0.30 0.39 -2.69; O 1.47 -1.74 -1.60; In -1.10 1.90 1.72; In -0.51 -1.68 -2.50; O 0.30 0.86 2.94; O 2.00 -1.19 2.06; Sn -3.23 -0.65 -0.04; O 0.67 -3.17 0.60; In 2.36 0.89 2.36", "H's_wavenumbers_cm⁻¹": [1562, 977, 725], "trapped_electrons'_Kohn–Sham_level_eV": {"r²SCAN": -0.01, "HSE06": -0.55, "DD-PBE0": -1.21, "HISS": -1.04, "HSE06, relaxed": -0.67}, "formation_energy_eV": {"r²SCAN": 4.57, "HSE06": 4.22, "DD-PBE0": 3.92, "HISS": 4.19, "HSE06, relaxed": 4.17}, "of_which_the_images'_correction_in_r²SCAN_eV": 0.1, "to_add_for_a_free_energy_eV": {"for its O, against 0.2 bar of O₂": {"100 °C": -0.4}, "for its H, against 0.05 bar of H₂": {"100 °C": 0.32}, "note": "Those two gases can't be in equilibrium together. In H₂, water sets a far lower potential for O, which wasn't calculated."}}], "level_(+1/−1)_from_the_conduction_edge_eV": {"r²SCAN": 0.98, "HSE06": 0.79, "DD-PBE0": 0.48, "HISS": 0.45, "HSE06, relaxed": 0.75}, "that_level_with_the_lower_forms_one_hop_away_eV": {"r²SCAN": 1.6, "HSE06": 1.46, "DD-PBE0": 1.15, "HISS": 1.06}, "stable_charge_at_the_conduction_edge,_before_any_hop": {"r²SCAN": "+1", "HSE06": "+1", "DD-PBE0": "+1", "HISS": "+1", "HSE06, relaxed": "+1"}, "those_methods_agree_on_it": true, "formation_energy_of_this_site's_vacancy_with_no_H,_before_any_settling_elsewhere,_by_charge_eV": {"+2": {"r²SCAN": 2.26, "HSE06": 2.39, "DD-PBE0": 3.02, "HISS": 3.54}, "0": {"r²SCAN": 2.83, "HSE06": 2.64, "DD-PBE0": 2.66, "HISS": 3.13, "HSE06, relaxed": 2.64}}, "energy_of_filling_it_from_H₂,_for_each_H,_with_electrons_at_the_conduction_edge_eV": {"from charge 0 to +1": {"r²SCAN": -0.21, "HSE06": 0.01, "DD-PBE0": 0.3, "HISS": 0.17, "HSE06, relaxed": 0.03}, "from charge +2 to +1": {"r²SCAN": 0.36, "HSE06": 0.25, "DD-PBE0": -0.06, "HISS": -0.25}}, "notes": ["At charge 0, in r²SCAN, the highest filled level lies over the conduction edge or within 0.6 eV of it, so in a larger cell the band may take its electrons.", "At charge −1, in r²SCAN, the highest filled level lies over the conduction edge or within 0.3 eV of it, so in a larger cell the band may take its electrons."], "note_on_the_runs": "A run of rough relaxations has up to four, with the time of all and the steps of the longest.", "run_times": ["rough r²SCAN relaxations of a search, in our DFT code, 42 runs (145 atoms): 50 to 2,532 s each on 4 vCPUs (AMD EPYC, Intel Xeon).", "relaxations with a learned potential, and not DFT, 2 runs (145 atoms): 5 to 9 s each on one shared H100.", "r²SCAN relaxation and single point, in our DFT code, 4 runs (145 atoms): 145 to 1,590 s each on 8 vCPUs (AMD EPYC, Intel Xeon).", "single points in HSE06, DD-PBE0, HISS, with the search for lower states, in our DFT code, 4 runs (145 atoms): 36 to 158 s each on one H100.", "HSE06 relaxation and single point, in our DFT code, 4 runs (145 atoms): 21 to 68 s each on one H100.", "r²SCAN force constants by finite differences, in our DFT code, 3 runs (145 atoms): 150 to 291 s each on 8 vCPUs (AMD EPYC, Intel Xeon).", "the molecule O₂ in each method, in our DFT code (2 atoms): 559 s on 8 vCPUs (Intel Xeon).", "the molecule H₂ in each method, in our DFT code (2 atoms): 128 s on 8 vCPUs (AMD EPYC).", "single points in r²SCAN, HSE06, DD-PBE0, HISS, with the search for lower states, in our DFT code (145 atoms): 95 s on one H100.", "single points in HSE06, with the search for lower states, in our DFT code (145 atoms): 32 s on one H100."]}